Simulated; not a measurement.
{"formula": "SrZnIn", "space_group": "P6_3/mmc", "property": "plasma frequency and Fermi velocity", "method": {"name": "r²SCAN", "program": "The DFT code and BoltzTraP2 26.3.1", "known_error": "In our tests on 28 metals, its plasma frequencies missed the measured ones by 13% in the median and were mostly too high, most of all in the magnets Fe and FeSn, at 1.7 and 2.6 times the measured."}, "notes": ["BoltzTraP2 interpolated the bands from 1680 irreducible k-points. The sums over the Fermi surface are at 300 K, without spin–orbit coupling. The plasma frequency is Drude's, unscreened. All electrons are taken to have one mean free path λ, which isn't calculated. Correlations that make electrons heavier are left out."], "structure": {"cell": {"a": 4.805, "c": 8.262}, "sites": [["Sr", "2a", 0, 0, 0], ["Zn", "2c", "1/3", "2/3", 0.25], ["In", "2d", "1/3", "2/3", 0.75]], "relaxed_in": "r²SCAN", "starting_structure": "a calculated one from the Alexandria database"}, "values": {"plasma_frequency_eV": 4.8, "rms_fermi_velocity_1e5_m_per_s": 6.8, "resistivity_times_mean_free_path_1e-16_ohm_m2": 15.5, "lowest_plasma_frequency_eV": 3.97, "highest_plasma_frequency_eV": 6.12, "resistivity_times_mean_free_path_along_best_axis_1e-16_ohm_m2": 10.1, "resistivity_times_mean_free_path_along_worst_axis_1e-16_ohm_m2": 21.1}, "ground_state": {"method": "r²SCAN", "program": "dft", "energy_above_hull_meV_per_atom": 30, "magnetic_order": "none"}, "notes_on_the_results": {"notes": ["The plasma frequency is 3.97 eV in the ab plane and 6.12 along c, with a root mean square of 4.80. On their own k-mesh, these sums have 0.52 states per eV and atom at the Fermi level.", "The resistivity times λ is 21.1 × 10⁻¹⁶ Ω m² in the ab plane and 10.1 along c, with a harmonic mean of 15.5.", "The remaining notes are on the crystal's structure and ground state.", "Another structure of this formula, one from OQMD in space group Pnma, lies 26 meV per atom below the crystal."]}, "run_times": {"this_property": ["r²SCAN single point with band energies, 2 runs (6 atoms, 320 k-points): 9 s (bands at 56 k-points) and 18 s (bands at 120 k-points) on 4 vCPUs (Intel Xeon).", "r²SCAN single point with band energies, 7 runs (6 atoms, 320 k-points): from 3 s (bands at 240 k-points) to 13 s (bands at 1,680 k-points) on 16 vCPUs, summing to 46 s.", "BoltzTraP2, band interpolation and Boltzmann transport, 5 runs (6 atoms, 6 bands): from 10 s (56 irreducible k-points) to 33 s (1,680 irreducible k-points) on 4 vCPUs (Intel Xeon), summing to 86 s.", "Together these used 20 vCPU-minutes."]}}